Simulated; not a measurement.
{"material": "amorphous SiO₂/largely crystalline HfO₂ with an oxide layer of 75% P and 25% Y", "family": "dipole layers between amorphous silica and largely crystalline hafnia", "design": {"dopant": "P", "codopant": "Y", "share": 25}, "added_cations_1e14_per_cm2": {"P": 5.44, "Y": 1.81}, "method": "Learned potentials made this structure. NEP89 quenched the two films, and PET-MAD relaxed them, and then, with every mass set to 25 u, melted the middle of the stack at 5000 K, held it at 3200 K for 4.5 ps, cooled it to 1400 K in 9 ps and then to 100 K, and relaxed it. r²SCAN at 500 eV (PAW, Γ point, dipole correction) then relaxed it for up to 12 steps, towards 0.12 eV/Å. Atoms tagged 0 stayed where the potentials put them, and those tagged 2 moved as one body. The undoped stacks' and crystalline oxides' values were calculated beforehand in the DFT code, with the same PAW files. A threshold shift is the vacuum step of a blank, which is the same stack with a layer of HfO₂, less this stack's. Each film's order is measured by the strongest Bragg peak of its outermost 12 cations, which is 1 in a perfect crystal. With only that many atoms, even a glass has a sizeable peak by chance. They are mostly atoms that are held during the melt, so either film can be less ordered nearer the layer. A cell counts only if a chain of bonds to oxygen joins the silica to the hafnia. By our own rule, a bond is within 1.25 times the sum of two covalent radii, or 3.1 Å for Ag, Cd, Hg, Tl, Pb, Bi and Po. This test wasn't applied to the blank's cells, or to those of the check against measurements. In trials with P alone, no chain of bonds joined the silica to the hafnia in 3 of 16 cells. The shift of such a cell is that of two separate faces with the oxide between them, and not of a bonded gate stack.", "check_against_measurements": "This method missed its check: for six elements, differences between mean shifts were 0.32 V off, where 0.25 was allowed and predicting no change gives 0.44. That supports a large change's direction, and not its size. The other quantities are unchecked. No measured shift was compared for P. Measured with Y alone, in other stacks: −0.14 V for 0.1 nm of its oxide, and −0.22 V for 0.7 nm (Zheng et al., IEEE Transactions on Electron Devices, 2022).", "limits": "There is no silicon channel, gate metal or fixed charge, and the layer was put at the interface by hand. The potentials have no explicit long-range electrostatics. PET-MAD's energies favour large dipoles more than r²SCAN's do, so it probably exaggerates differences between layers. The slab's free faces can set its gap. The melt's height is fixed by an assumed volume for each oxide, which the added thickness mostly repeats.", "zero_of_the_shifts": "The blank only adds HfO₂ to HfO₂, which should shift nothing, yet its vacuum step lies 0.26 ± 0.05 V from that of the stack with no layer, for an unknown cause. So the zero of these shifts is unsure by about that much, and those from the blank were mostly more negative than the measured ones.", "threshold_shift_of_all_cells_V": {"mean": -0.42, "standard_error": 0.111, "cells": 114, "mean_from_the_stack_with_no_layer": -0.139}, "left_out_of_the_mean_because": "the gap was under 0.2 eV", "r2SCAN": {"vacuum_step_hafnia_less_silica_eV": 0.447, "slab_gap_eV": 0.018, "highest_filled_state_shares": {"O": 0.95, "Si": 0.01, "Hf": 0.03, "P": 0.01, "Y": 0.0}, "lowest_empty_state_shares": {"O": 0.38, "Si": 0.62, "Hf": 0.0, "P": 0.0, "Y": 0.0}, "threshold_shift_V": -2.018, "largest_force_left_eV_per_angstrom": 0.093, "dopants": {"P": {"effective_coordination_number": 3.84, "oxygen_bond_angstrom": 1.539, "share_of_its_oxygens_on_Si": 0.29, "share_of_its_oxygens_on_Hf": 0.29}, "Y": {"effective_coordination_number": 5.83, "oxygen_bond_angstrom": 2.282, "share_of_its_oxygens_on_Si": 0.31, "share_of_its_oxygens_on_Hf": 0.46}}, "strongest_Bragg_peak_of_the_outermost": {"Hf": 1.0, "Si": 0.52}, "fewest_bonds_to_cut_to_part_the_films": 7, "Si_O_Si_bridges": 42, "oxygens_on_one_Si": 11, "O_O_bonds": 0}, "structure_from_the_learned_potentials": {"cell_angstrom": [10.5, 10.5, 30.0], "elements": "O Si Si O O Si Si O O Si O O O O O O Si Si O O O O O Si O O O O O Si O O Si Si Si O O O O O Si O Si O O Si O Si O O O O O O Si Si Si O Si O Si O O O O O Si Si Si O O O O O O O Hf O O Hf Hf O Hf O Hf O O Hf O O O Hf O O Hf O Hf O O Hf O O O O Hf O O O Hf Hf O O O Hf O Hf O Hf O O O Hf O Hf O Hf O O O Hf O O Hf O O Hf O Hf O O O Hf O O O P O O O O P O O O O P P O O O O O Y P Y O P O O O", "tags": "01110110100100100000110011110000010110001101001101000110001101001101100012212112121121211212222111121122221221122221211121122112121112212211212211111111111111111111111111", "positions_angstrom": [[3.617, 1.126, 7.338], [0.126, 2.96, 11.053], [8.675, 9.919, 11.508], [8.03, 0.278, 10.251], [2.63, 7.328, 5.511], [6.902, 5.782, 11.741], [2.898, 1.842, 12.119], [6.095, 4.151, 5.748], [7.002, 6.51, 13.121], [1.507, 3.139, 6.134], [9.418, 0.23, 5.965], [1.753, 8.38, 9.763], [2.141, 4.634, 5.895], [0.182, 6.115, 5.957], [6.192, 2.737, 10.025], [10.441, 2.784, 5.801], [6.279, 2.517, 5.938], [1.749, 6.162, 6.287], [7.219, 9.412, 6.816], [8.988, 1.961, 7.888], [10.21, 9.453, 11.163], [0.208, 9.658, 16.984], [2.459, 2.173, 5.237], [8.832, 9.543, 6.917], [6.35, 4.271, 12.097], [4.313, 8.633, 10.912], [0.06, 6.833, 10.955], [1.912, 8.412, 12.243], [9.32, 8.074, 6.521], [2.61, 7.685, 8.606], [4.846, 8.746, 6.278], [6.202, 2.205, 7.537], [6.778, 5.261, 6.738], [8.622, 5.336, 16.046], [9.443, 6.507, 6.893], [10.056, 1.739, 10.165], [6.502, 1.631, 12.356], [1.699, 2.822, 7.729], [9.465, 6.393, 8.524], [7.808, 2.2, 5.486], [0.795, 8.262, 11.053], [5.79, 6.437, 10.74], [3.26, 8.761, 6.054], [6.99, 10.274, 18.634], [5.09, 1.649, 5.222], [9.194, 1.832, 6.263], [1.684, 2.492, 11.247], [3.376, 9.118, 12.152], [9.324, 9.931, 8.416], [8.238, 5.635, 10.812], [3.969, 6.852, 8.92], [2.619, 8.9, 7.532], [6.53, 4.688, 8.238], [9.732, 6.365, 16.633], [5.806, 2.88, 11.578], [3.077, 2.262, 8.365], [6.088, 8.315, 7.184], [6.265, 6.781, 6.694], [9.656, 5.804, 10.075], [10.42, 4.343, 10.222], [3.602, 1.123, 5.707], [4.216, 2.664, 11.703], [8.343, 5.433, 6.394], [1.749, 6.509, 7.894], [7.807, 8.829, 12.213], [8.054, 4.026, 16.824], [5.746, 3.326, 8.615], [9.085, 0.892, 9.153], [5.071, 7.579, 9.916], [5.972, 8.356, 8.817], [3.092, 10.142, 5.204], [4.138, 3.494, 8.465], [10.378, 2.198, 14.892], [0.305, 7.958, 22.772], [0.354, 9.709, 24.727], [3.998, 4.511, 20.093], [1.719, 9.708, 23.252], [3.821, 3.051, 17.699], [6.701, 2.435, 18.803], [6.968, 2.701, 23.271], [2.691, 6.055, 19.023], [5.557, 0.956, 22.782], [3.008, 2.716, 19.358], [9.289, 4.55, 14.615], [9.56, 4.452, 24.363], [1.527, 4.396, 19.193], [8.412, 9.705, 24.793], [5.98, 4.451, 20.401], [6.431, 0.901, 16.493], [8.079, 4.451, 22.984], [2.476, 2.209, 13.634], [6.968, 6.202, 23.27], [3.155, 9.706, 24.787], [8.414, 6.205, 24.792], [1.719, 2.707, 23.25], [10.446, 2.886, 17.582], [7.826, 7.848, 20.434], [4.388, 1.422, 20.054], [4.344, 7.043, 18.51], [6.971, 9.703, 23.266], [1.356, 9.721, 21.112], [9.517, 8.863, 19.604], [5.598, 2.701, 24.743], [5.553, 4.45, 22.784], [1.718, 6.208, 23.252], [2.834, 7.958, 22.968], [4.812, 5.181, 16.14], [8.083, 7.953, 22.979], [9.558, 7.954, 24.362], [0.539, 7.942, 20.617], [1.072, 7.387, 18.738], [5.554, 7.947, 22.784], [8.413, 2.701, 24.796], [9.56, 0.954, 24.361], [5.599, 6.199, 24.743], [5.994, 6.655, 17.482], [0.303, 4.456, 22.771], [0.464, 0.979, 20.564], [6.184, 4.987, 18.467], [7.566, 7.433, 18.517], [0.355, 2.707, 24.728], [0.536, 1.176, 16.931], [1.526, 1.19, 18.821], [4.301, 4.455, 24.365], [5.598, 9.703, 24.734], [0.193, 4.692, 20.667], [9.208, 1.416, 19.963], [2.837, 0.955, 22.966], [1.32, 2.737, 21.104], [4.302, 7.954, 24.365], [1.707, 6.265, 21.036], [9.96, 3.228, 12.582], [6.282, 0.986, 20.261], [2.832, 4.46, 22.969], [0.354, 6.205, 24.729], [9.762, 8.14, 17.66], [0.308, 0.961, 22.771], [4.303, 0.954, 24.363], [7.945, 9.235, 16.536], [7.006, 9.618, 21.117], [8.085, 0.954, 22.976], [8.726, 2.832, 18.507], [3.156, 2.706, 24.779], [3.156, 6.208, 24.784], [6.75, 2.742, 21.219], [7.488, 0.087, 17.208], [2.707, 4.147, 15.083], [9.007, 4.204, 19.882], [8.028, 2.48, 14.076], [6.784, 6.191, 21.074], [3.081, 2.56, 15.028], [2.741, 8.911, 15.603], [9.534, 6.594, 20.835], [2.283, 1.731, 15.993], [3.287, 6.558, 14.726], [7.572, 1.136, 13.358], [3.788, 8.112, 14.989], [3.164, 0.24, 12.021], [2.466, 5.744, 16.969], [4.563, 2.443, 15.019], [5.176, 7.966, 15.65], [4.197, 8.612, 13.505], [5.791, 3.064, 16.89], [9.523, 3.113, 14.103], [7.078, 8.238, 14.308], [7.359, 6.346, 15.793], [3.348, 5.394, 15.818], [8.783, 0.985, 17.264], [7.006, 0.056, 14.176], [8.856, 0.697, 12.615]]}, "structure_after_r2SCAN": {"cell_angstrom": [10.5, 10.5, 30.0], "elements": "O Si Si O O Si Si O O Si O O O O O O Si Si O O O O O Si O O O O O Si O O Si Si Si O O O O O Si O Si O O Si O Si O O O O O O Si Si Si O Si O Si O O O O O Si Si Si O O O O O O O Hf O O Hf Hf O Hf O Hf O O Hf O O O Hf O O Hf O Hf O O Hf O O O O Hf O O O Hf Hf O O O Hf O Hf O Hf O O O Hf O Hf O Hf O O O Hf O O Hf O O Hf O Hf O O O Hf O O O P O O O O P O O O O P P O O O O O Y P Y O P O O O", "tags": "01110110100100100000110011110000010110001101001101000110001101001101100012212112121121211212222111121122221221122221211121122112121112212211212211111111111111111111111111", "positions_angstrom": [[3.617, 1.126, 7.338], [0.18, 2.984, 10.962], [8.676, 9.968, 11.467], [8.02, 0.335, 10.222], [2.63, 7.328, 5.511], [6.928, 5.81, 11.736], [2.926, 1.893, 12.035], [6.095, 4.151, 5.748], [7.161, 6.543, 13.086], [1.507, 3.139, 6.134], [9.418, 0.23, 5.965], [1.707, 8.367, 9.73], [2.141, 4.634, 5.895], [0.182, 6.115, 5.957], [6.257, 2.777, 10.01], [10.441, 2.784, 5.801], [6.279, 2.517, 5.938], [1.749, 6.162, 6.287], [7.219, 9.412, 6.816], [8.988, 1.961, 7.888], [10.198, 9.472, 11.118], [0.342, 9.779, 16.759], [2.459, 2.173, 5.237], [8.832, 9.543, 6.917], [6.311, 4.326, 12.098], [4.259, 8.687, 10.831], [0.02, 6.842, 10.967], [1.9, 8.442, 12.208], [9.32, 8.074, 6.521], [2.61, 7.685, 8.606], [4.846, 8.746, 6.278], [6.202, 2.205, 7.537], [6.778, 5.261, 6.738], [8.808, 5.441, 15.922], [9.443, 6.507, 6.893], [10.103, 1.736, 10.12], [6.564, 1.692, 12.327], [1.699, 2.822, 7.729], [9.465, 6.393, 8.524], [7.808, 2.2, 5.486], [0.771, 8.268, 11.036], [5.793, 6.496, 10.776], [3.26, 8.761, 6.054], [7.126, 10.377, 18.5], [5.09, 1.649, 5.222], [9.194, 1.832, 6.263], [1.753, 2.534, 11.095], [3.353, 9.172, 12.097], [9.324, 9.931, 8.416], [8.22, 5.58, 10.754], [3.969, 6.852, 8.92], [2.619, 8.9, 7.532], [6.53, 4.688, 8.238], [9.938, 6.45, 16.487], [5.842, 2.919, 11.559], [3.077, 2.262, 8.365], [6.088, 8.315, 7.184], [6.265, 6.781, 6.694], [9.65, 5.802, 10.064], [10.452, 4.361, 10.133], [3.602, 1.123, 5.707], [4.262, 2.648, 11.573], [8.343, 5.433, 6.394], [1.749, 6.509, 7.894], [7.782, 8.897, 12.151], [8.208, 4.138, 16.673], [5.746, 3.326, 8.615], [9.098, 0.9, 9.142], [5.061, 7.599, 9.919], [5.972, 8.356, 8.817], [3.092, 10.142, 5.204], [4.138, 3.494, 8.465], [10.487, 2.24, 14.766], [0.534, 8.221, 22.587], [0.583, 9.972, 24.542], [4.142, 4.731, 19.928], [1.949, 9.97, 23.067], [3.978, 3.24, 17.513], [6.905, 2.496, 18.587], [7.197, 2.964, 23.085], [2.898, 6.266, 18.889], [5.786, 1.218, 22.597], [3.16, 2.94, 19.184], [9.45, 4.627, 14.482], [9.789, 4.714, 24.177], [1.695, 4.638, 18.999], [8.641, 9.968, 24.607], [6.107, 4.722, 20.327], [6.568, 1.01, 16.381], [8.309, 4.713, 22.798], [2.545, 2.368, 13.517], [7.197, 6.464, 23.085], [3.384, 9.968, 24.601], [8.643, 6.468, 24.607], [1.948, 2.969, 23.064], [10.592, 3.031, 17.396], [8.04, 8.087, 20.259], [4.556, 1.678, 19.901], [4.594, 7.208, 18.405], [7.201, 9.966, 23.08], [1.572, 9.968, 20.929], [9.722, 9.073, 19.424], [5.827, 2.964, 24.557], [5.782, 4.713, 22.599], [1.947, 6.47, 23.066], [3.063, 8.221, 22.783], [5.029, 5.287, 15.974], [8.312, 8.216, 22.793], [9.787, 8.216, 24.177], [0.751, 8.192, 20.445], [1.26, 7.598, 18.557], [5.783, 8.209, 22.598], [8.642, 2.963, 24.61], [9.79, 1.217, 24.176], [5.828, 6.462, 24.558], [6.215, 6.762, 17.383], [0.532, 4.719, 22.585], [0.666, 1.219, 20.418], [6.385, 5.1, 18.363], [7.802, 7.557, 18.369], [0.585, 2.97, 24.542], [0.681, 1.292, 16.795], [1.695, 1.397, 18.652], [4.53, 4.718, 24.179], [5.827, 9.966, 24.548], [0.382, 4.945, 20.487], [9.398, 1.593, 19.823], [3.066, 1.218, 22.781], [1.548, 2.979, 20.912], [4.531, 8.217, 24.179], [1.941, 6.527, 20.85], [10.043, 3.259, 12.479], [6.435, 1.193, 20.111], [3.062, 4.722, 22.783], [0.583, 6.468, 24.543], [9.988, 8.248, 17.512], [0.537, 1.224, 22.585], [4.532, 1.216, 24.177], [8.069, 9.356, 16.388], [7.207, 9.853, 20.958], [8.314, 1.216, 22.79], [8.893, 2.991, 18.385], [3.385, 2.969, 24.594], [3.385, 6.471, 24.598], [6.934, 2.998, 21.003], [7.647, 0.2, 17.084], [2.874, 4.264, 14.978], [9.229, 4.397, 19.704], [8.127, 2.561, 14.002], [6.983, 6.448, 20.911], [3.223, 2.681, 14.901], [2.869, 8.95, 15.549], [9.756, 6.822, 20.674], [2.434, 1.841, 15.859], [3.47, 6.638, 14.568], [7.645, 1.208, 13.321], [3.915, 8.191, 14.888], [3.11, 0.284, 11.945], [2.708, 5.915, 16.838], [4.7, 2.535, 14.828], [5.318, 8.064, 15.513], [4.239, 8.722, 13.404], [5.954, 3.178, 16.738], [9.632, 3.176, 14.008], [7.232, 8.306, 14.274], [7.557, 6.468, 15.686], [3.558, 5.503, 15.69], [8.937, 1.097, 17.14], [7.09, 0.131, 14.144], [8.909, 0.748, 12.551]]}, "notes_on_the_results": {"note": "This is one small cell. Its step scatters from cell to cell by 0.6 to 1.2 V, depending on the layer, so only the mean of many is a prediction. A state's shares are as the DFT code divides it among the atoms, and another division would give other shares. In 26 of the 114 cells in the mean, cutting 3 bonds or fewer would part the two films. The other 88 have a mean shift of −0.44 ± 0.13 V."}, "run_times": ["melt and quench of 2 cells with the learned potential PET-MAD, 64 runs (170 atoms): 2,610 to 5,539 s each on 4 vCPUs (AMD EPYC, Intel Xeon).", "r²SCAN relaxation, 128 runs (170 atoms): 126 to 662 s each on 16 vCPUs (AMD EPYC, Intel Xeon).", "HSE06 single point, 3 runs (170 atoms): 481 to 887 s each on 16 vCPUs (AMD EPYC, Intel Xeon)."]}